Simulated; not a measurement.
{"material": "Re₃B on Ge(111)", "family": "metallic compounds on silicon and germanium", "design": {"semiconductor": "Ge", "face": "(111)", "contact": "Re3B"}, "name": "Re₃B on Ge(111)", "semiconductor": "Ge", "semiconductor_face": "(111)", "contact": "Re3B", "contact_structure": "relaxed from COD 1511311", "contact_space_group": "Cmcm", "spin": "none, so any magnetic order is left out", "terminating_element": null, "segregated_element": null, "method": "Periodic cells of alternating semiconductor and contact, each with two interfaces and its own orientation of the contact, which takes the strain. The learned potential PET-MAD chose each cell's endings and arrangement. Our DFT code then relaxed all but the semiconductor's middle in r²SCAN (PAW, 480 eV). A barrier joins r²SCAN's Fermi level to the bulk's HSE06 band edges through the electrostatic potential in that middle, with spin–orbit coupling in the valence edge. It and the interface energy are means of the cell's two interfaces. The interface energy is against the bulk semiconductor and the strained contact, whose strain energy is the learned potential's, at the chemical potentials given, which are in the middle of any range that is left free, and against the pure element for any added atoms. That with no reservoir has each cell at the potentials that favour it least, of those that the two crystals allow. A relaxation has settled once its forces are under 0.12 eV/Å and the next step promises under 0.03 eV, or once they are under 0.35 eV/Å and two steps have gained under 0.03 eV.", "check_against_measurements": {"summary": "This method failed its comparison with measurements on such contacts. Against published barriers of 12 compound contacts on Si and Ge, half of them sputtered nitrides and most with one reading, it was 0.30 eV off (root mean square). The difference between two contacts was 0.36 eV off, which is worse than the 0.26 eV of predicting none, and had the right sign in only 7 of 18 pairs that differ by 0.2 eV or more. Three of the nitrides, including the worst miss, had an amorphous layer at the interface, which the calculation lacks, but it fails without them too. SiGe and interface energies are unchecked. So these values are this method's, and aren't known to be a real contact's.", "properties": {}}, "known_limit": "In the comparison with measurements, six of the seven contacts on Ge whose electron barriers were calculated under 0.35 eV measure 0.49 to 0.60 eV. So a low calculated electron barrier on Ge, or a high one for holes, is probably not a real contact's.", "notes": ["every interface is clean and at 0 K; the search lets the outer 3 to 4 Å of each crystal mix, which for a reactive metal can take up most or all of the contact, as that may be only 11 Å thick", "the search is short and can miss the lowest arrangement, and the barriers have no image lowering or band bending", "the k-mesh is shifted to leave out the zone's centre, so states at a band's very edge aren't sampled; a negative barrier means that the Fermi level lies in the band, and its size is rough", "VASP supplied the band edges' small steps from the k-mesh to the true extrema, and the spin–orbit shift"], "electron_barrier_eV": 0.49, "hole_barrier_eV": 0.16, "hse06_band_gap_eV": 0.65, "interface_energy_J_per_m2": 1.44, "interface_energy_with_no_reservoir_J_per_m2": 1.44, "values_are": "means over the cells", "cells_without_a_result": 0, "barrier_standard_error_eV": 0.1, "barrier_standard_error_is": "from the 0.14 eV by which such a contact's cells usually scatter", "chemical_potentials_against_the_elements_eV": {"Ge": 0.0, "Re": -0.15, "B": -0.45}, "cells": [{"contact_face": "(010)", "contact_strains_percent": [3.9, -4.5], "area_angstrom2": 83.7, "formula": "B24Ge90Re72", "electron_barrier_eV": 0.41, "hole_barrier_eV": 0.24, "interface_energy_J_per_m2": 1.51, "k_mesh": [4, 2, 1], "largest_force_eV_per_angstrom": 0.023, "relaxation_settled": true, "thickest_mixed_layer_angstrom": 0.0, "contact_atoms": 96, "contact_atoms_over_3.6_angstrom_from_the_semiconductors": 58, "structure_from_the_learned_potential": {"lattice_angstrom": [[0.0, 6.951, 0.0], [-12.04, 0.0, 0.0], [4.99, -0.257, 38.284]], "species": ["Re", "Re", "Re", "Re", "Re", "Re", "Re", "Re", "B", "B", "B", "B", "B", "B", "B", "B", "Re", "Re", "Re", "Re", "Re", "Re", "Re", "Re", "Re", "Re", "Re", "Re", "Ge", "Ge", "Ge", "Ge", "Ge", "Ge", "Ge", "Ge", "Ge", "Ge", "Ge", "Ge", "Ge", "Ge", "Ge", "Ge", "Ge", "Ge", "Ge", "Ge", "Ge", "Ge", "Ge", "Ge", "Ge", "Ge", "Ge", "Ge", "Ge", "Ge", "Ge", "Ge", "Ge", "Ge", "Ge", "Ge", "Ge", "Ge", "Ge", "Ge", "Ge", "Ge", "Ge", "Ge", "Ge", "Ge", "Ge", "Ge", "Ge", "Ge", "Ge", "Ge", "Ge", "Ge", "Ge", "Ge", "Ge", "Ge", "Ge", "Ge", "Ge", "Ge", "Ge", "Ge", "Ge", "Ge", "Ge", "Ge", "Ge", "Ge", "Ge", "Ge", "Ge", "Ge", "Ge", "Ge", "Ge", "Ge", "Ge", "Ge", "Ge", "Ge", "Ge", "Ge", "Ge", "Ge", "Ge", "Ge", "Ge", "Ge", "Re", "Re", "Re", "Re", "Re", "Re", "Re", "Re", "Re", "Re", "Re", "Re", "B", "B", "B", "B", "B", "B", "B", "B", "Re", "Re", "Re", "Re", "Re", "Re", "Re", "Re", "Re", "Re", "Re", "Re", "Re", "Re", "Re", "Re", "Re", "Re", "Re", "Re", "Re", "Re", "Re", "Re", "B", "B", "B", "B", "B", "B", "B", "B", "Re", "Re", "Re", "Re", "Re", "Re", "Re", "Re", "Re", "Re", "Re", "Re", "Re", "Re", "Re", "Re"], "cartesian_positions_angstrom": [[-4.0, 0.5, -15.542], [-9.974, 3.078, -15.524], [-9.979, 0.486, -15.524], [-3.998, 3.082, -15.532], [-0.977, 0.486, -15.527], [-0.977, 3.087, -15.525], [-7.005, 0.486, -15.507], [-6.981, 3.085, -15.509], [-2.518, 1.795, -14.429], [-11.48, 1.78, -14.441], [-6.99, 5.258, -14.422], [-8.5, 1.801, -14.39], [-0.976, 5.26, -14.41], [-3.992, 5.257, -14.397], [-5.481, 1.769, -14.39], [-9.996, 5.262, -14.396], [-2.497, 6.619, -13.479], [-11.498, 3.908, -13.479], [-2.481, 3.941, -13.467], [-11.513, 6.588, -13.472], [-5.503, 3.946, -13.451], [-8.478, 6.566, -13.437], [-5.477, 6.58, -13.413], [-8.496, 3.954, -13.401], [-0.981, 1.785, -12.812], [-7.0, 1.782, -12.747], [-10.002, 1.73, -12.67], [-3.999, 1.844, -12.641], [-6.903, 5.299, -11.546], [-2.206, 5.343, -11.303], [-11.76, 5.209, -11.304], [-9.773, 3.688, -11.153], [-4.215, 6.833, -11.138], [-8.356, 0.632, -11.009], [-5.677, 2.946, -11.004], [-11.664, 0.778, -10.998], [-2.338, 2.829, -11.002], [-9.947, 3.511, -8.666], [-4.084, 6.916, -8.646], [-8.089, 0.066, -8.624], [-12.009, 0.101, -8.625], [-2.007, 3.415, -8.622], [-5.956, 3.433, -8.613], [-11.996, 4.66, -7.871], [-7.971, 4.67, -7.832], [-2.051, 1.12, -7.781], [-3.986, 4.616, -7.788], [-6.046, 1.143, -7.768], [-10.034, 1.231, -7.735], [-6.02, 1.158, -5.325], [-8.027, 4.634, -5.325], [-2.007, 1.158, -5.325], [-4.013, 4.634, -5.325], [-10.033, 1.158, -5.325], [0.0, 4.634, -5.325], [-4.013, 2.317, -4.506], [-6.02, 5.793, -4.506], [0.0, 2.317, -4.506], [-2.007, 5.793, -4.506], [-8.027, 2.317, -4.506], [-10.033, 5.793, -4.506], [-4.013, 2.317, -2.048], [-6.02, 5.793, -2.048], [0.0, 2.317, -2.048], [-2.007, 5.793, -2.048], [-8.027, 2.317, -2.048], [-10.033, 5.793, -2.048], [-2.007, 3.476, -1.229], [-4.013, 6.951, -1.229], [-10.033, 3.476, -1.229], [0.0, 6.951, -1.229], [-6.02, 3.476, -1.229], [-8.027, 6.951, -1.229], [-2.007, 3.476, 1.229], [-4.013, 6.951, 1.229], [-10.033, 3.476, 1.229], [0.0, 6.951, 1.229], [-6.02, 3.476, 1.229], [-8.027, 6.951, 1.229], [0.0, 4.634, 2.048], [-2.007, 1.158, 2.048], [-8.027, 4.634, 2.048], [-10.033, 1.158, 2.048], [-4.013, 4.634, 2.048], [-6.02, 1.158, 2.048], [0.0, 4.634, 4.506], [-2.007, 1.158, 4.506], [-8.027, 4.634, 4.506], [-10.033, 1.158, 4.506], [-4.013, 4.634, 4.506], [-6.02, 1.158, 4.506], [-10.033, 5.793, 5.325], [0.0, 2.317, 5.325], [-6.02, 5.793, 5.325], [-8.027, 2.317, 5.325], [-2.007, 5.793, 5.325], [-4.013, 2.317, 5.325], [-6.03, 5.783, 7.761], [-10.029, 5.786, 7.762], [-2.009, 5.845, 7.767], [-4.005, 2.297, 7.783], [-0.011, 2.299, 7.784], [-8.029, 2.295, 7.945], [-2.009, 3.527, 8.529], [-4.056, 6.933, 8.61], [-12.004, 6.935, 8.614], [-10.113, 3.502, 8.643], [-5.943, 3.5, 8.642], [-8.029, 6.855, 8.703], [-2.007, 3.933, 10.936], [-8.029, 5.971, 11.0], [-5.343, 3.83, 11.022], [-10.713, 3.82, 11.024], [-3.936, 6.91, 11.092], [-0.086, 6.911, 11.096], [-2.013, 1.46, 11.275], [-9.72, 1.366, 11.532], [-6.336, 1.373, 11.532], [-3.561, 4.961, 12.622], [-0.452, 4.96, 12.622], [-9.485, 5.017, 12.804], [-6.57, 5.014, 12.803], [-8.026, 0.279, 13.388], [-2.007, 2.847, 13.442], [-5.026, 0.197, 13.453], [-11.029, 0.197, 13.454], [-5.028, 2.848, 13.465], [-11.023, 2.848, 13.466], [-2.004, 0.15, 13.463], [-8.025, 2.869, 13.479], [-2.005, 4.977, 14.338], [-3.515, 1.517, 14.379], [-0.498, 1.52, 14.38], [-4.998, 5.012, 14.41], [-11.053, 5.012, 14.412], [-6.527, 1.519, 14.444], [-9.525, 1.519, 14.445], [-8.025, 5.016, 14.468], [-6.504, 3.698, 15.518], [-9.545, 3.699, 15.518], [-9.522, 6.304, 15.532], [-6.528, 6.303, 15.533], [-0.511, 3.709, 15.523], [-3.5, 3.709, 15.523], [-3.488, 6.284, 15.535], [-0.523, 6.284, 15.536], [-2.006, 1.529, 16.049], [-4.999, 1.517, 16.07], [-8.025, 1.527, 16.1], [-11.051, 1.518, 16.07], [-5.028, 5.003, 17.508], [-8.026, 5.003, 17.507], [-11.026, 5.003, 17.506], [-2.008, 5.0, 17.511], [-3.51, 2.828, 18.062], [-6.517, 2.829, 18.074], [-9.532, 2.829, 18.073], [-0.502, 2.828, 18.061], [-3.507, 0.227, 18.061], [-6.52, 0.228, 18.079], [-9.528, 0.228, 18.078], [-0.506, 0.227, 18.061], [-5.011, 1.526, 19.137], [-8.024, 1.529, 19.143], [-11.042, 1.528, 19.133], [-2.008, 1.528, 19.126], [-3.512, 5.002, 19.151], [-6.52, 5.001, 19.156], [-9.531, 5.004, 19.155], [-0.501, 5.005, 19.15], [-5.01, 3.703, 20.222], [-8.025, 3.705, 20.219], [-11.041, 3.707, 20.216], [-2.005, 3.705, 20.219], [-5.011, 6.304, 20.219], [-8.025, 6.304, 20.22], [-11.04, 6.308, 20.217], [-2.008, 6.305, 20.221], [-3.504, 1.525, 20.781], [-6.514, 1.528, 20.782], [-9.54, 1.529, 20.774], [-0.513, 1.531, 20.776], [-6.507, 5.005, 22.221], [-9.541, 5.002, 22.218], [-0.5, 5.011, 22.212], [-3.505, 4.996, 22.209]]}, "structure_relaxed_in_r2scan": {"lattice_angstrom": [[0.0, 6.951, 0.0], [-12.04, 0.0, 0.0], [4.986, -0.256, 38.198]], "species": ["Re", "Re", "Re", "Re", "Re", "Re", "Re", "Re", "B", "B", "B", "B", "B", "B", "B", "B", "Re", "Re", "Re", "Re", "Re", "Re", "Re", "Re", "Re", "Re", "Re", "Re", "Ge", "Ge", "Ge", "Ge", "Ge", "Ge", "Ge", "Ge", "Ge", "Ge", "Ge", "Ge", "Ge", "Ge", "Ge", "Ge", "Ge", "Ge", "Ge", "Ge", "Ge", "Ge", "Ge", "Ge", "Ge", "Ge", "Ge", "Ge", "Ge", "Ge", "Ge", "Ge", "Ge", "Ge", "Ge", "Ge", "Ge", "Ge", "Ge", "Ge", "Ge", "Ge", "Ge", "Ge", "Ge", "Ge", "Ge", "Ge", "Ge", "Ge", "Ge", "Ge", "Ge", "Ge", "Ge", "Ge", "Ge", "Ge", "Ge", "Ge", "Ge", "Ge", "Ge", "Ge", "Ge", "Ge", "Ge", "Ge", "Ge", "Ge", "Ge", "Ge", "Ge", "Ge", "Ge", "Ge", "Ge", "Ge", "Ge", "Ge", "Ge", "Ge", "Ge", "Ge", "Ge", "Ge", "Ge", "Ge", "Ge", "Ge", "Re", "Re", "Re", "Re", "Re", "Re", "Re", "Re", "Re", "Re", "Re", "Re", "B", "B", "B", "B", "B", "B", "B", "B", "Re", "Re", "Re", "Re", "Re", "Re", "Re", "Re", "Re", "Re", "Re", "Re", "Re", "Re", "Re", "Re", "Re", "Re", "Re", "Re", "Re", "Re", "Re", "Re", "B", "B", "B", "B", "B", "B", "B", "B", "Re", "Re", "Re", "Re", "Re", "Re", "Re", "Re", "Re", "Re", "Re", "Re", "Re", "Re", "Re", "Re"], "cartesian_positions_angstrom": [[-4.004, 0.5, -15.515], [-9.976, 3.082, -15.509], [-9.984, 0.47, -15.474], [-3.997, 3.11, -15.467], [-0.987, 0.487, -15.495], [-0.959, 3.094, -15.489], [-7.009, 0.482, -15.461], [-6.977, 3.102, -15.463], [-2.51, 1.797, -14.397], [-11.479, 1.785, -14.403], [-6.992, 5.267, -14.363], [-8.515, 1.819, -14.37], [-0.972, 5.268, -14.315], [-3.995, 5.269, -14.299], [-5.47, 1.764, -14.37], [-9.988, 5.259, -14.301], [-2.487, 6.628, -13.441], [-11.498, 3.904, -13.442], [-2.453, 3.936, -13.456], [-11.528, 6.599, -13.464], [-5.524, 3.938, -13.406], [-8.467, 6.592, -13.407], [-5.472, 6.59, -13.347], [-8.506, 3.943, -13.339], [-0.975, 1.791, -12.752], [-6.994, 1.789, -12.745], [-9.995, 1.711, -12.623], [-3.997, 1.873, -12.609], [-6.974, 5.277, -11.569], [-2.203, 5.379, -11.232], [-11.756, 5.174, -11.254], [-9.774, 3.676, -11.112], [-4.214, 6.854, -11.114], [-8.298, 0.625, -11.0], [-5.697, 2.954, -10.998], [-11.673, 0.724, -10.977], [-2.322, 2.869, -10.98], [-9.949, 3.487, -8.641], [-4.099, 6.946, -8.638], [-8.076, 0.054, -8.608], [-12.022, 0.091, -8.587], [-2.024, 3.432, -8.588], [-5.963, 3.462, -8.607], [-11.998, 4.64, -7.871], [-7.982, 4.658, -7.82], [-2.062, 1.127, -7.778], [-3.995, 4.642, -7.785], [-6.057, 1.166, -7.763], [-10.031, 1.206, -7.731], [-6.02, 1.158, -5.325], [-8.027, 4.634, -5.325], [-2.007, 1.158, -5.325], [-4.013, 4.634, -5.325], [-10.033, 1.158, -5.325], [0.0, 4.634, -5.325], [-4.013, 2.317, -4.506], [-6.02, 5.793, -4.506], [0.0, 2.317, -4.506], [-2.007, 5.793, -4.506], [-8.027, 2.317, -4.506], [-10.033, 5.793, -4.506], [-4.013, 2.317, -2.048], [-6.02, 5.793, -2.048], [0.0, 2.317, -2.048], [-2.007, 5.793, -2.048], [-8.027, 2.317, -2.048], [-10.033, 5.793, -2.048], [-2.007, 3.476, -1.229], [-4.013, 6.951, -1.229], [-10.033, 3.476, -1.229], [0.0, 6.951, -1.229], [-6.02, 3.476, -1.229], [-8.027, 6.951, -1.229], [-2.007, 3.476, 1.229], [-4.013, 6.951, 1.229], [-10.033, 3.476, 1.229], [0.0, 6.951, 1.229], [-6.02, 3.476, 1.229], [-8.027, 6.951, 1.229], [0.0, 4.634, 2.048], [-2.007, 1.158, 2.048], [-8.027, 4.634, 2.048], [-10.033, 1.158, 2.048], [-4.013, 4.634, 2.048], [-6.02, 1.158, 2.048], [0.0, 4.634, 4.506], [-2.007, 1.158, 4.506], [-8.027, 4.634, 4.506], [-10.033, 1.158, 4.506], [-4.013, 4.634, 4.506], [-6.02, 1.158, 4.506], [-10.033, 5.793, 5.325], [0.0, 2.317, 5.325], [-6.02, 5.793, 5.325], [-8.027, 2.317, 5.325], [-2.007, 5.793, 5.325], [-4.013, 2.317, 5.325], [-6.038, 5.774, 7.753], [-10.015, 5.774, 7.753], [-2.007, 5.842, 7.76], [-4.005, 2.292, 7.779], [-0.007, 2.292, 7.779], [-8.026, 2.295, 7.948], [-2.006, 3.518, 8.499], [-4.064, 6.92, 8.591], [-11.99, 6.92, 8.59], [-10.11, 3.486, 8.64], [-5.942, 3.486, 8.639], [-8.026, 6.851, 8.694], [-2.007, 3.882, 10.906], [-8.024, 5.938, 11.006], [-5.373, 3.813, 11.027], [-10.68, 3.812, 11.029], [-3.926, 6.871, 11.053], [-0.094, 6.873, 11.051], [-2.01, 1.417, 11.225], [-9.821, 1.36, 11.497], [-6.238, 1.363, 11.498], [-3.565, 4.933, 12.578], [-0.448, 4.936, 12.579], [-9.477, 4.995, 12.82], [-6.574, 4.994, 12.82], [-8.025, 0.275, 13.252], [-2.007, 2.847, 13.461], [-5.018, 0.173, 13.428], [-11.039, 0.172, 13.425], [-5.045, 2.859, 13.462], [-11.007, 2.857, 13.464], [-2.007, 0.137, 13.453], [-8.029, 2.862, 13.434], [-2.007, 4.98, 14.318], [-3.52, 1.499, 14.296], [-0.495, 1.499, 14.296], [-4.996, 5.022, 14.417], [-11.057, 5.019, 14.415], [-6.534, 1.516, 14.38], [-9.52, 1.516, 14.38], [-8.026, 5.012, 14.478], [-6.51, 3.692, 15.486], [-9.545, 3.692, 15.489], [-9.496, 6.344, 15.481], [-6.559, 6.345, 15.486], [-0.507, 3.695, 15.492], [-3.508, 3.697, 15.493], [-3.491, 6.289, 15.525], [-0.521, 6.287, 15.527], [-2.007, 1.532, 16.012], [-4.997, 1.52, 16.04], [-8.028, 1.559, 16.085], [-11.055, 1.519, 16.041], [-5.041, 5.014, 17.448], [-8.028, 5.008, 17.461], [-11.012, 5.012, 17.449], [-2.005, 4.995, 17.467], [-3.523, 2.85, 18.01], [-6.514, 2.85, 18.026], [-9.542, 2.85, 18.032], [-0.494, 2.851, 18.01], [-3.496, 0.211, 18.014], [-6.535, 0.217, 18.02], [-9.52, 0.218, 18.015], [-0.512, 0.213, 18.014], [-5.009, 1.527, 19.075], [-8.027, 1.534, 19.099], [-11.045, 1.522, 19.079], [-2.007, 1.539, 19.065], [-3.516, 5.008, 19.123], [-6.525, 5.013, 19.14], [-9.53, 5.011, 19.142], [-0.498, 5.014, 19.124], [-5.011, 3.693, 20.189], [-8.024, 3.69, 20.199], [-11.051, 3.692, 20.202], [-1.999, 3.696, 20.193], [-5.003, 6.326, 20.198], [-8.031, 6.327, 20.204], [-11.042, 6.325, 20.188], [-2.013, 6.329, 20.204], [-3.498, 1.535, 20.753], [-6.502, 1.534, 20.748], [-9.551, 1.541, 20.749], [-0.519, 1.536, 20.756], [-6.518, 5.02, 22.177], [-9.536, 5.004, 22.177], [-0.497, 5.016, 22.165], [-3.515, 5.006, 22.162]]}}, {"contact_face": "(001)", "contact_strains_percent": [-3.1, -5.5], "area_angstrom2": 111.6, "formula": "B36Ge122Re108", "electron_barrier_eV": 0.57, "hole_barrier_eV": 0.08, "interface_energy_J_per_m2": 1.37, "k_mesh": [4, 4, 1], "largest_force_eV_per_angstrom": 0.104, "relaxation_settled": true, "thickest_mixed_layer_angstrom": 0.0, "contact_atoms": 144, "contact_atoms_over_3.6_angstrom_from_the_semiconductors": 91, "structure_from_the_learned_potential": {"lattice_angstrom": [[-2.007, 10.427, 0.0], [-10.033, -3.476, 0.0], [-0.637, -3.437, 40.111]], "species": ["Re", "Re", "Re", "Re", "Re", "Re", "Re", "Re", "Re", "B", "Re", "B", "Re", "Re", "Re", "Re", "Re", "Re", "B", "Re", "B", "Re", "B", "B", "B", "B", "B", "Re", "Re", "Re", "Re", "Re", "Re", "Re", "Re", "Re", "Ge", "Ge", "Ge", "Ge", "Ge", "Ge", "Ge", "Ge", "Ge", "Ge", "Ge", "Ge", "Ge", "Ge", "Ge", "Ge", "Ge", "Ge", "Ge", "Ge", "Ge", "Ge", "Ge", "Ge", "Ge", "Ge", "Ge", "Ge", "Ge", "Ge", "Ge", "Ge", "Ge", "Ge", "Ge", "Ge", "Ge", "Ge", "Ge", "Ge", "Ge", "Ge", "Ge", "Ge", "Ge", "Ge", "Ge", "Ge", "Ge", "Ge", "Ge", "Ge", "Ge", "Ge", "Ge", "Ge", "Ge", "Ge", "Ge", "Ge", "Ge", "Ge", "Ge", "Ge", "Ge", "Ge", "Ge", "Ge", "Ge", "Ge", "Ge", "Ge", "Ge", "Ge", "Ge", "Ge", "Ge", "Ge", "Ge", "Ge", "Ge", "Ge", "Ge", "Ge", "Ge", "Ge", "Ge", "Ge", "Ge", "Ge", "Ge", "Ge", "Ge", "Ge", "Ge", "Ge", "Ge", "Ge", "Ge", "Ge", "Ge", "Ge", "Ge", "Ge", "Ge", "Ge", "Ge", "Ge", "Ge", "Ge", "Ge", "Ge", "Ge", "Ge", "Ge", "Ge", "Ge", "Ge", "Ge", "Ge", "Ge", "Ge", "Re", "Re", "Re", "Re", "Re", "Re", "Re", "Re", "Re", "B", "B", "B", "B", "B", "Re", "B", "Re", "Re", "Re", "Re", "Re", "Re", "Re", "B", "Re", "B", "B", "Re", "Re", "Re", "Re", "Re", "Re", "Re", "Re", "Re", "Re", "Re", "Re", "Re", "Re", "Re", "Re", "Re", "Re", "B", "B", "B", "B", "B", "B", "B", "B", "B", "Re", "Re", "Re", "Re", "Re", "Re", "Re", "Re", "Re", "Re", "Re", "Re", "Re", "Re", "Re", "Re", "Re", "Re", "Re", "Re", "Re", "Re", "Re", "Re", "Re", "Re", "Re", "B", "B", "B", "B", "B", "B", "B", "B", "B", "Re", "Re", "Re", "Re", "Re", "Re", "Re", "Re", "Re", "Re", "Re", "Re", "Re", "Re", "Re", "Re", "Re", "Re"], "cartesian_positions_angstrom": [[-5.543, 3.248, -15.795], [-4.859, 5.942, -15.766], [-0.859, 3.619, -15.752], [-10.228, 2.882, -15.766], [-1.502, 0.897, -15.699], [-4.186, 8.645, -15.691], [-6.227, 0.516, -15.742], [-9.56, 5.567, -15.721], [-6.89, -2.202, -15.696], [-4.961, 1.665, -14.407], [-7.08, 4.998, -14.421], [-9.642, 1.313, -14.371], [-7.731, 2.318, -14.413], [-1.766, 8.084, -14.399], [-9.119, -3.139, -14.389], [-2.389, 5.373, -14.375], [-3.022, 2.679, -14.372], [-8.392, -0.426, -14.38], [-5.655, -1.037, -14.321], [-6.378, 7.634, -14.328], [-4.32, 4.38, -14.314], [-3.686, -0.05, -14.31], [-10.372, -1.4, -14.254], [-9.039, 4.046, -14.255], [-3.73, 7.099, -14.225], [-8.368, 6.704, -14.218], [-3.107, 9.818, -14.131], [-5.631, 3.232, -13.045], [-10.294, 2.847, -12.979], [-6.218, 0.548, -12.959], [-0.756, 3.66, -12.931], [-4.936, 5.864, -12.924], [-6.929, -2.148, -12.877], [-9.695, 5.6, -12.875], [-1.606, 1.004, -12.774], [-4.314, 8.628, -12.757], [-3.984, 1.7, -11.977], [-4.678, -1.348, -11.983], [-2.421, 5.299, -11.854], [-1.864, 8.101, -11.864], [-7.768, 2.358, -11.858], [-9.206, -2.953, -11.776], [-8.435, -0.271, -11.604], [-8.028, 6.39, -11.061], [-6.21, 4.585, -11.017], [-1.919, 2.925, -10.883], [-9.506, 3.939, -10.849], [-4.121, 6.906, -10.818], [-1.96, -0.338, -10.66], [-8.046, -0.051, -8.941], [-3.912, -0.027, -8.876], [-2.111, 10.386, -8.8], [-6.006, 3.564, -8.696], [-8.109, 6.922, -8.626], [-9.998, 3.511, -8.494], [-1.963, 3.358, -8.474], [-4.053, 6.94, -8.42], [-6.011, 1.132, -7.991], [-8.109, -2.302, -7.872], [-9.951, 1.118, -7.844], [-6.104, 8.154, -7.81], [-2.012, 8.15, -7.779], [-3.99, 4.584, -7.763], [-7.982, 4.654, -7.712], [-2.025, 1.051, -7.696], [-8.027, -2.317, -5.325], [-10.033, 1.158, -5.325], [-6.02, 8.11, -5.325], [-6.02, 1.158, -5.325], [-8.027, 4.634, -5.325], [-2.007, 8.11, -5.325], [-2.007, 1.158, -5.325], [-4.013, 4.634, -5.325], [-6.02, -1.158, -4.506], [-8.027, 2.317, -4.506], [-4.013, 9.268, -4.506], [-4.013, 2.317, -4.506], [-6.02, 5.793, -4.506], [-10.033, 5.793, -4.506], [-10.033, -1.158, -4.506], [-2.007, 5.793, -4.506], [-6.02, -1.158, -2.048], [-8.027, 2.317, -2.048], [-4.013, 9.268, -2.048], [-4.013, 2.317, -2.048], [-6.02, 5.793, -2.048], [-10.033, 5.793, -2.048], [-10.033, -1.158, -2.048], [-2.007, 5.793, -2.048], [-4.013, 0.0, -1.229], [-6.02, 3.476, -1.229], [-2.007, 10.427, -1.229], [-2.007, 3.476, -1.229], [-4.013, 6.951, -1.229], [-8.027, 6.951, -1.229], [-8.027, 0.0, -1.229], [-10.033, 3.476, -1.229], [-4.013, 0.0, 1.229], [-6.02, 3.476, 1.229], [-2.007, 10.427, 1.229], [-2.007, 3.476, 1.229], [-4.013, 6.951, 1.229], [-8.027, 6.951, 1.229], [-8.027, 0.0, 1.229], [-10.033, 3.476, 1.229], [-2.007, 1.158, 2.048], [-4.013, 4.634, 2.048], [-8.027, -2.317, 2.048], [-10.033, 1.158, 2.048], [-2.007, 8.11, 2.048], [-6.02, 8.11, 2.048], [-6.02, 1.158, 2.048], [-8.027, 4.634, 2.048], [-2.007, 1.158, 4.506], [-4.013, 4.634, 4.506], [-8.027, -2.317, 4.506], [-10.033, 1.158, 4.506], [-2.007, 8.11, 4.506], [-6.02, 8.11, 4.506], [-6.02, 1.158, 4.506], [-8.027, 4.634, 4.506], [-10.033, -1.158, 5.325], [-2.007, 5.793, 5.325], [-6.02, -1.158, 5.325], [-8.027, 2.317, 5.325], [-10.033, 5.793, 5.325], [-4.013, 9.268, 5.325], [-4.013, 2.317, 5.325], [-6.02, 5.793, 5.325], [-2.024, 5.892, 7.698], [-6.034, -1.23, 7.727], [-10.048, -1.119, 7.754], [-4.013, 9.206, 7.784], [-9.937, 5.766, 7.793], [-4.082, 2.351, 7.836], [-6.007, 5.837, 7.906], [-7.995, 2.389, 7.957], [-12.001, 6.942, 8.385], [-2.034, 3.584, 8.456], [-4.035, -0.044, 8.506], [-8.011, -0.04, 8.558], [-10.124, 3.502, 8.793], [-3.933, 6.985, 8.873], [-8.036, 6.986, 8.841], [-5.955, 3.565, 8.926], [-1.892, 7.306, 10.631], [-11.848, 6.941, 10.766], [-4.505, -0.508, 10.852], [-1.96, 4.022, 10.856], [-7.858, -0.776, 10.896], [-8.302, 7.471, 11.472], [-5.43, 3.772, 11.583], [-4.7, 6.455, 11.697], [-1.42, 1.658, 11.814], [-4.024, 9.294, 11.825], [-6.098, 1.165, 11.836], [-9.195, 4.756, 11.933], [-9.92, 1.797, 11.966], [-11.559, 5.272, 12.724], [-8.831, -2.376, 12.767], [-2.244, 5.958, 12.744], [-6.225, 8.308, 12.833], [-6.916, 5.615, 12.907], [-3.07, 3.3, 12.922], [-3.573, 0.65, 12.952], [-7.644, 2.961, 12.965], [-8.248, 0.317, 13.028], [-2.739, 7.572, 14.099], [-2.066, 10.305, 14.121], [-9.507, -0.909, 14.215], [-4.816, -0.558, 14.231], [-7.499, 7.208, 14.228], [-9.495, 6.277, 14.275], [-3.492, 4.889, 14.236], [-10.194, 3.541, 14.283], [-5.466, 3.915, 14.38], [-10.846, 0.796, 14.35], [-4.751, 6.63, 14.366], [-1.425, 1.592, 14.353], [-6.772, -1.494, 14.375], [-4.063, 9.32, 14.368], [-8.232, 4.53, 14.328], [-6.133, 1.179, 14.394], [-4.217, 2.174, 14.349], [-8.92, 1.834, 14.412], [-6.302, 8.353, 15.699], [-6.978, 5.685, 15.701], [-11.692, 5.289, 15.65], [-9.011, -2.45, 15.684], [-7.635, 2.971, 15.738], [-2.329, 6.068, 15.676], [-3.634, 0.608, 15.741], [-2.974, 3.344, 15.742], [-8.332, 0.228, 15.772], [-10.033, 2.074, 16.673], [-4.659, 5.177, 16.76], [-9.365, 4.805, 16.674], [-3.977, 7.874, 16.766], [-8.685, 7.508, 16.714], [-1.306, 0.134, 16.761], [-5.997, -0.238, 16.764], [-0.66, 2.828, 16.741], [-5.318, 2.467, 16.764], [-3.465, 6.33, 18.221], [-8.153, 5.943, 18.132], [-2.8, 9.024, 18.236], [-5.471, -1.794, 18.184], [-10.162, -2.181, 18.212], [-4.794, 0.911, 18.211], [-9.494, 0.534, 18.148], [-4.121, 3.626, 18.21], [-8.829, 3.249, 18.106], [-7.536, 1.515, 18.122], [-2.167, 4.608, 18.084], [-6.865, 4.217, 18.122], [-11.538, 3.827, 18.058], [-6.197, 6.909, 18.127], [-10.878, 6.521, 18.071], [-3.517, -0.825, 18.129], [-8.207, -1.206, 18.113], [-2.842, 1.886, 18.115], [-10.084, 2.114, 19.529], [-4.766, 5.193, 19.595], [-9.422, 4.804, 19.524], [-4.104, 7.893, 19.609], [-8.765, 7.493, 19.55], [-1.42, 0.172, 19.601], [-6.095, -0.227, 19.575], [-0.732, 2.884, 19.569], [-5.427, 2.488, 19.582], [-2.367, 6.062, 20.474], [-7.079, 5.68, 20.546], [-11.734, 5.287, 20.483], [-6.42, 8.367, 20.552], [-9.069, -2.439, 20.498], [-3.739, 0.641, 20.522], [-8.405, 0.274, 20.5], [-3.05, 3.354, 20.488], [-7.738, 2.985, 20.517], [-9.029, 1.846, 21.88], [-3.667, 4.934, 21.851], [-8.354, 4.54, 21.921], [-2.997, 7.627, 21.861], [-7.679, 7.229, 21.964], [-2.342, 10.326, 21.87], [-5.011, -0.489, 21.935], [-9.7, -0.866, 21.872], [-4.341, 2.23, 21.879], [-4.963, 6.658, 22.018], [-9.642, 6.265, 21.967], [-4.3, 9.35, 22.004], [-6.968, -1.466, 21.963], [-1.623, 1.64, 21.975], [-6.298, 1.254, 21.961], [-10.981, 0.877, 21.954], [-5.627, 3.966, 21.994], [-10.31, 3.576, 21.958], [-2.491, 6.083, 23.32], [-7.157, 5.672, 23.399], [-11.847, 5.306, 23.332], [-6.478, 8.398, 23.409], [-9.185, -2.418, 23.331], [-3.81, 0.69, 23.346], [-8.511, 0.295, 23.32], [-3.158, 3.396, 23.322], [-7.833, 2.98, 23.347]]}, "structure_relaxed_in_r2scan": {"lattice_angstrom": [[-2.007, 10.427, 0.0], [-10.033, -3.476, 0.0], [-0.876, -3.384, 40.079]], "species": ["Re", "Re", "Re", "Re", "Re", "Re", "Re", "Re", "Re", "B", "Re", "B", "Re", "Re", "Re", "Re", "Re", "Re", "B", "Re", "B", "Re", "B", "B", "B", "B", "B", "Re", "Re", "Re", "Re", "Re", "Re", "Re", "Re", "Re", "Ge", "Ge", "Ge", "Ge", "Ge", "Ge", "Ge", "Ge", "Ge", "Ge", "Ge", "Ge", "Ge", "Ge", "Ge", "Ge", "Ge", "Ge", "Ge", "Ge", "Ge", "Ge", "Ge", "Ge", "Ge", "Ge", "Ge", "Ge", "Ge", "Ge", "Ge", "Ge", "Ge", "Ge", "Ge", "Ge", "Ge", "Ge", "Ge", "Ge", "Ge", "Ge", "Ge", "Ge", "Ge", "Ge", "Ge", "Ge", "Ge", "Ge", "Ge", "Ge", "Ge", "Ge", "Ge", "Ge", "Ge", "Ge", "Ge", "Ge", "Ge", "Ge", "Ge", "Ge", "Ge", "Ge", "Ge", "Ge", "Ge", "Ge", "Ge", "Ge", "Ge", "Ge", "Ge", "Ge", "Ge", "Ge", "Ge", "Ge", "Ge", "Ge", "Ge", "Ge", "Ge", "Ge", "Ge", "Ge", "Ge", "Ge", "Ge", "Ge", "Ge", "Ge", "Ge", "Ge", "Ge", "Ge", "Ge", "Ge", "Ge", "Ge", "Ge", "Ge", "Ge", "Ge", "Ge", "Ge", "Ge", "Ge", "Ge", "Ge", "Ge", "Ge", "Ge", "Ge", "Ge", "Ge", "Ge", "Ge", "Ge", "Ge", "Re", "Re", "Re", "Re", "Re", "Re", "Re", "Re", "Re", "B", "B", "B", "B", "B", "Re", "B", "Re", "Re", "Re", "Re", "Re", "Re", "Re", "B", "Re", "B", "B", "Re", "Re", "Re", "Re", "Re", "Re", "Re", "Re", "Re", "Re", "Re", "Re", "Re", "Re", "Re", "Re", "Re", "Re", "B", "B", "B", "B", "B", "B", "B", "B", "B", "Re", "Re", "Re", "Re", "Re", "Re", "Re", "Re", "Re", "Re", "Re", "Re", "Re", "Re", "Re", "Re", "Re", "Re", "Re", "Re", "Re", "Re", "Re", "Re", "Re", "Re", "Re", "B", "B", "B", "B", "B", "B", "B", "B", "B", "Re", "Re", "Re", "Re", "Re", "Re", "Re", "Re", "Re", "Re", "Re", "Re", "Re", "Re", "Re", "Re", "Re", "Re"], "cartesian_positions_angstrom": [[-5.498, 3.22, -15.721], [-4.828, 5.916, -15.707], [-0.824, 3.599, -15.687], [-10.207, 2.86, -15.684], [-1.491, 0.89, -15.677], [-4.183, 8.632, -15.663], [-6.198, 0.479, -15.666], [-9.535, 5.542, -15.667], [-6.859, -2.214, -15.636], [-4.98, 1.646, -14.325], [-7.074, 4.983, -14.439], [-9.657, 1.308, -14.261], [-7.738, 2.295, -14.414], [-1.773, 8.084, -14.397], [-9.138, -3.124, -14.401], [-2.416, 5.381, -14.387], [-3.043, 2.672, -14.381], [-8.439, -0.434, -14.38], [-5.665, -1.06, -14.255], [-6.362, 7.639, -14.341], [-4.351, 4.377, -14.207], [-3.694, -0.054, -14.324], [-10.428, -1.413, -14.156], [-9.014, 4.031, -14.214], [-3.753, 7.094, -14.152], [-8.342, 6.682, -14.177], [-3.114, 9.813, -14.111], [-5.669, 3.21, -13.007], [-10.326, 2.874, -12.965], [-6.277, 0.509, -12.934], [-0.849, 3.678, -12.9], [-5.032, 5.877, -12.882], [-6.975, -2.171, -12.88], [-9.691, 5.593, -12.908], [-1.67, 0.977, -12.75], [-4.295, 8.637, -12.738], [-4.018, 1.654, -11.994], [-4.679, -1.365, -12.014], [-2.364, 5.37, -11.789], [-1.846, 8.145, -11.816], [-7.819, 2.326, -11.849], [-9.246, -2.971, -11.744], [-8.501, -0.283, -11.554], [-8.035, 6.409, -11.057], [-6.212, 4.568, -10.96], [-1.885, 2.832, -10.848], [-9.388, 3.982, -10.821], [-4.101, 6.889, -10.801], [-2.079, -0.328, -10.598], [-8.059, -0.067, -8.933], [-3.903, -0.006, -8.77], [-2.117, 10.392, -8.805], [-6.043, 3.572, -8.662], [-8.1, 6.929, -8.614], [-10.016, 3.516, -8.505], [-1.991, 3.385, -8.471], [-4.021, 6.939, -8.406], [-6.025, 1.134, -8.005], [-8.112, -2.317, -7.872], [-9.955, 1.126, -7.854], [-6.081, 8.139, -7.798], [-2.003, 8.168, -7.771], [-4.018, 4.59, -7.76], [-8.013, 4.664, -7.7], [-1.996, 1.089, -7.681], [-8.027, -2.317, -5.325], [-10.033, 1.158, -5.325], [-6.02, 8.11, -5.325], [-6.02, 1.158, -5.325], [-8.027, 4.634, -5.325], [-2.007, 8.11, -5.325], [-2.007, 1.158, -5.325], [-4.013, 4.634, -5.325], [-6.02, -1.158, -4.506], [-8.027, 2.317, -4.506], [-4.013, 9.268, -4.506], [-4.013, 2.317, -4.506], [-6.02, 5.793, -4.506], [-10.033, 5.793, -4.506], [-10.033, -1.158, -4.506], [-2.007, 5.793, -4.506], [-6.02, -1.158, -2.048], [-8.027, 2.317, -2.048], [-4.013, 9.268, -2.048], [-4.013, 2.317, -2.048], [-6.02, 5.793, -2.048], [-10.033, 5.793, -2.048], [-10.033, -1.158, -2.048], [-2.007, 5.793, -2.048], [-4.013, 0.0, -1.229], [-6.02, 3.476, -1.229], [-2.007, 10.427, -1.229], [-2.007, 3.476, -1.229], [-4.013, 6.951, -1.229], [-8.027, 6.951, -1.229], [-8.027, 0.0, -1.229], [-10.033, 3.476, -1.229], [-4.013, 0.0, 1.229], [-6.02, 3.476, 1.229], [-2.007, 10.427, 1.229], [-2.007, 3.476, 1.229], [-4.013, 6.951, 1.229], [-8.027, 6.951, 1.229], [-8.027, 0.0, 1.229], [-10.033, 3.476, 1.229], [-2.007, 1.158, 2.048], [-4.013, 4.634, 2.048], [-8.027, -2.317, 2.048], [-10.033, 1.158, 2.048], [-2.007, 8.11, 2.048], [-6.02, 8.11, 2.048], [-6.02, 1.158, 2.048], [-8.027, 4.634, 2.048], [-2.007, 1.158, 4.506], [-4.013, 4.634, 4.506], [-8.027, -2.317, 4.506], [-10.033, 1.158, 4.506], [-2.007, 8.11, 4.506], [-6.02, 8.11, 4.506], [-6.02, 1.158, 4.506], [-8.027, 4.634, 4.506], [-10.033, -1.158, 5.325], [-2.007, 5.793, 5.325], [-6.02, -1.158, 5.325], [-8.027, 2.317, 5.325], [-10.033, 5.793, 5.325], [-4.013, 9.268, 5.325], [-4.013, 2.317, 5.325], [-6.02, 5.793, 5.325], [-2.01, 5.852, 7.681], [-6.004, -1.233, 7.714], [-10.002, -1.118, 7.755], [-3.998, 9.21, 7.781], [-9.941, 5.769, 7.782], [-4.059, 2.333, 7.852], [-5.96, 5.837, 7.922], [-7.967, 2.392, 7.963], [-11.996, 6.953, 8.382], [-1.992, 3.556, 8.458], [-4.015, -0.059, 8.533], [-7.962, -0.031, 8.545], [-10.105, 3.478, 8.709], [-3.878, 6.988, 8.839], [-8.005, 6.972, 8.798], [-5.921, 3.566, 8.93], [-1.798, 7.276, 10.582], [-11.782, 6.981, 10.761], [-4.649, -0.609, 10.834], [-1.925, 4.105, 10.826], [-7.764, -0.789, 10.865], [-8.214, 7.472, 11.389], [-5.354, 3.766, 11.543], [-4.636, 6.454, 11.717], [-1.432, 1.58, 11.761], [-3.991, 9.241, 11.804], [-6.003, 1.19, 11.877], [-9.169, 4.745, 11.966], [-9.839, 1.8, 11.948], [-11.546, 5.255, 12.707], [-8.663, -2.403, 12.735], [-2.149, 5.96, 12.735], [-6.188, 8.29, 12.888], [-6.862, 5.612, 12.902], [-2.946, 3.258, 12.895], [-3.523, 0.592, 12.945], [-7.563, 2.961, 12.972], [-8.18, 0.308, 13.021], [-2.682, 7.559, 14.097], [-1.999, 10.302, 14.073], [-9.449, -0.946, 14.142], [-4.808, -0.56, 14.219], [-7.482, 7.198, 14.208], [-9.464, 6.242, 14.3], [-3.402, 4.874, 14.154], [-10.156, 3.519, 14.284], [-5.382, 3.895, 14.378], [-10.779, 0.778, 14.352], [-4.682, 6.59, 14.38], [-1.373, 1.556, 14.36], [-6.733, -1.516, 14.408], [-4.01, 9.292, 14.368], [-8.185, 4.523, 14.294], [-6.084, 1.172, 14.419], [-4.166, 2.154, 14.253], [-8.869, 1.824, 14.375], [-6.271, 8.352, 15.648], [-6.946, 5.671, 15.636], [-11.636, 5.274, 15.63], [-8.981, -2.453, 15.647], [-7.606, 2.983, 15.678], [-2.287, 6.048, 15.653], [-3.598, 0.607, 15.666], [-2.955, 3.335, 15.673], [-8.316, 0.215, 15.72], [-9.972, 2.059, 16.722], [-4.632, 5.145, 16.768], [-9.298, 4.777, 16.746], [-3.947, 7.858, 16.775], [-8.629, 7.476, 16.762], [-1.276, 0.119, 16.768], [-5.957, -0.265, 16.786], [-0.627, 2.81, 16.763], [-5.287, 2.458, 16.79], [-3.52, 6.333, 18.253], [-8.191, 5.941, 18.234], [-2.848, 9.029, 18.264], [-5.512, -1.792, 18.255], [-10.208, -2.178, 18.252], [-4.846, 0.916, 18.259], [-9.538, 0.533, 18.208], [-4.175, 3.628, 18.265], [-8.871, 3.244, 18.212], [-7.578, 1.523, 18.052], [-2.223, 4.62, 18.007], [-6.904, 4.23, 18.05], [-11.586, 3.84, 17.997], [-6.232, 6.924, 18.044], [-10.921, 6.537, 18.009], [-3.557, -0.801, 18.048], [-8.251, -1.192, 18.042], [-2.89, 1.901, 18.045], [-10.2, 2.113, 19.525], [-4.858, 5.202, 19.575], [-9.535, 4.817, 19.542], [-4.19, 7.904, 19.572], [-8.87, 7.512, 19.557], [-1.521, 0.182, 19.571], [-6.197, -0.211, 19.565], [-0.844, 2.891, 19.549], [-5.525, 2.495, 19.568], [-2.457, 6.075, 20.49], [-7.153, 5.689, 20.513], [-11.825, 5.305, 20.49], [-6.483, 8.387, 20.531], [-9.153, -2.421, 20.498], [-3.802, 0.661, 20.516], [-8.482, 0.282, 20.501], [-3.124, 3.37, 20.495], [-7.815, 2.99, 20.502], [-9.168, 1.867, 21.807], [-3.806, 4.953, 21.797], [-8.497, 4.564, 21.819], [-3.131, 7.648, 21.808], [-7.82, 7.26, 21.842], [-2.476, 10.352, 21.805], [-5.148, -0.461, 21.848], [-9.83, -0.843, 21.81], [-4.479, 2.255, 21.81], [-5.101, 6.666, 22.055], [-9.785, 6.273, 22.024], [-4.43, 9.36, 22.053], [-7.11, -1.45, 22.023], [-1.756, 1.65, 22.024], [-6.436, 1.262, 22.019], [-11.122, 0.877, 22.016], [-5.771, 3.97, 22.039], [-10.454, 3.58, 22.019], [-2.708, 6.122, 23.292], [-7.397, 5.73, 23.318], [-12.056, 5.36, 23.3], [-6.721, 8.437, 23.334], [-9.397, -2.378, 23.284], [-4.028, 0.738, 23.297], [-8.725, 0.343, 23.287], [-3.375, 3.434, 23.288], [-8.06, 3.035, 23.296]]}}], "run_times": ["structure search with the learned potential PET-MAD, 2 runs (186 to 266 atoms): 909 to 1,466 s each on 16 vCPUs (AMD EPYC).", "r²SCAN relaxation in our DFT code (186 atoms): 1,406 s on 16 vCPUs (Intel Xeon).", "r²SCAN single point in our DFT code (186 atoms): 432 s on 60 vCPUs (AMD EPYC).", "r²SCAN relaxation in our DFT code (266 atoms): 517 s on 60 vCPUs (AMD EPYC).", "r²SCAN single point in our DFT code (266 atoms): 511 s on 60 vCPUs (AMD EPYC)."]}